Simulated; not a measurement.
{"formula": "SrYAlS4", "space_group": "P2_1/m", "property": "elastic stiffness", "method": {"name": "r²SCAN, from the stresses under small strains with the atoms relaxed, at 0 K", "program": "dft", "known_error": "In our tests of r²SCAN on semiconductors and insulators without moments, the bulk modulus was typically 6% from the measured one (167 crystals), and the shear modulus 4%, mostly too high (57)."}, "notes": ["The remaining notes are on the crystal's structure and ground state.", "The gap in r²SCAN is typically 20 to 30% too narrow, by our tests."], "caution": "Some of these results are doubtful; see the notes after them.", "structure": {"cell": {"a": 6.511, "b": 6.645, "c": 8.015, "beta": 107.18}, "sites": [["Sr", "2e", 0.2481, 0.25, 0.4388], ["Y", "2e", 0.28, 0.25, 0.947], ["Al", "2e", 0.7407, 0.25, 0.8196], ["S", "2e", 0.9403, 0.25, 0.6399], ["S", "2e", 0.9482, 0.25, 0.0919], ["S", "4f", 0.4983, 0.0024, 0.2292]], "relaxed_in": "r²SCAN", "starting_structure": "a calculated one from the Alexandria database"}, "values": {"bulk_modulus_GPa": null, "shear_modulus_GPa": null, "young_modulus_GPa": null, "poisson_ratio": null, "elastically_stable": null, "elastic_constants_GPa": null, "density_g_per_cm3": 3.33}, "ground_state": {"method": "r²SCAN", "program": "dft", "energy_above_hull_meV_per_atom": 67, "magnetic_order": "none"}, "notes_on_the_results": {"notes": ["Two cells with opposite strains lie on average 0.06 meV per atom lower than they would if their stress were linear in the strain, so the stresses give no reliable elastic constants. That happens where the structure is a shallow saddle at 0 K, so that a small strain of either sign tips its atoms off their places.", "A linear fit to the stresses all the same gives, in GPa, C₁₁ = 104, C₁₂ = 17.3, C₁₃ = 29.0, C₂₂ = 64.0, C₂₃ = 17.9, C₃₃ = 104, C₄₄ = 11.6, C₅₅ = 35.6, C₆₆ = −32.7, C₁₅ = −14.5, C₂₅ = −0.7, C₃₅ = −0.7, C₄₆ = −2.3 (atoms relaxed under strains of about 1%, x along a and y in the plane of a and b). By those the crystal would be mechanically unstable, but such a fit can't show that it is. These numbers may be far off, and don't count as results."]}, "run_times": {"this_property": ["r²SCAN relaxation in a fixed cell for the elastic constants, 9 runs (14 atoms, 60 k-points): from 10 s (3 steps) to 26 s (6 steps) on 16 vCPUs, summing to 2.6 min."]}}